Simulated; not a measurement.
{"formula": "Pd4AgAu4", "space_group": "I4/mmm", "property": "Mössbauer parameters", "of": {"nucleus": "197Au"}, "method": {"name": "r²SCAN", "program": "dft", "known_error": "Those of linear gold(I) were 11 to 38% too small, and those of square-planar gold(III) up to 1.9 mm/s off, most of all where the measured one is near zero."}, "notes": ["Spin–orbit coupling is left out, which can move the gradients at and beside Au. In our tests it moved some heavy elements' by next to nothing, and Bi's in Bi₂Se₃ by over half."], "structure": {"cell": {"a": 8.507, "c": 4.045}, "sites": [["Pd", "8i", 0.337, 0, 0], ["Ag", "2a", 0, 0, 0], ["Au", "8h", 0.3318, 0.3318, 0]], "relaxed_in": "r²SCAN", "starting_structure": "a calculated one from the Alexandria database"}, "values": {"sites": {"Au": {"isomer_shift_mm_per_s": null, "quadrupole_splitting_mm_per_s": -0.34, "Vzz_1e21_V_per_m2": -3.07, "asymmetry": 0.57, "Vzz_axis": "at right angles to c"}}}, "ground_state": {"method": "r²SCAN", "program": "dft", "energy_above_hull_meV_per_atom": 13, "magnetic_order": "none"}, "notes_on_the_results": {"notes": ["The parameters are for atoms at rest. Velocities are for the γ ray of 77.3 keV. The splitting has the sign of eQVzz, for the ground level's tabulated quadrupole moment Q of +547 mb (Stone, IAEA, INDC(NDS)-0833, 2021).", "At Au the isomer shift comes out as +0.27 mm/s.", "By Löwdin's projections in the DFT code, Au's d orbitals hold 9.75 electrons, and dxy + dx²−y² − (dxz + dyz)/2 − dz² is +0.01, with z along the axis of Vzz. These counts move charge from anions to cations, so they compare only between sites with like neighbours, and to about 0.03 electron. A positive imbalance makes Vzz more positive, but uneven p orbitals, which aren't counted, often outweigh it.", "The isomer shift is against a source in Pt, from the density at the nucleus by a straight line that is fitted to the measured shifts of 12 sites. It misses those by nearly a fifth of their range, so the shift isn't given as a value."]}, "run_times": {"this_property": ["r²SCAN single point with electric field gradients (9 atoms, 2,880 k-points): 82 s on 4 vCPUs (Intel Xeon).", "r²SCAN single point with electric field gradients on a coarser k-mesh as a check (9 atoms, 1,296 k-points): 44 s on 4 vCPUs (Intel Xeon).", "r²SCAN single point (9 atoms, 648 k-points): 25 s on 4 vCPUs (AMD EPYC).", "Together these used 10 vCPU-minutes."]}}